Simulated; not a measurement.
{"formula": "Sr3SnS4", "space_group": "Pmm2", "property": "electronic permittivity and Born charges", "method": {"name": "HSE06 perturbation theory, with the ions held, on the structure from r²SCAN+rVV10", "program": "dft", "known_error": "In our tests of HSE06 on 19 crystals without moments, the electronic permittivity was typically 2% from the measured one, and at worst 35% too low."}, "notes": ["The indices and the reflectance, at normal incidence, hold well below the gap and above the vibrations, and the polarisability is by Clausius and Mossotti's relation. A single permittivity is a mean over directions, and the single index and the reflectance follow from the mean electronic permittivity. The principal indices are listed lowest first, and the birefringence is their spread.", "Tensors have x along a and y in the plane of a and b, and a Born tensor is that of the atom at its site's listed position, with a row for each direction of the field. An element's sites are numbered in the structure's order.", "The structure's stability wasn't tested in HSE06.", "The values leave out spin–orbit coupling."], "caution": "Some of these results are doubtful; see the notes after them.", "structure": {"cell": {"a": 4.207, "b": 11.939, "c": 4.259}, "sites": [["Sr", "1a", 0, 0, 0], ["Sr", "2h", 0.5, 0.2536, 0.4984], ["Sn", "1b", 0, 0.5, 0.0011], ["S", "1c", 0.5, 0, 0.4997], ["S", "1d", 0.5, 0.5, 0.4058], ["S", "2g", 0, 0.252, 0.0009]], "relaxed_in": "r²SCAN+rVV10", "starting_structure": "a calculated one from the Open Quantum Materials Database"}, "values": {"electronic_permittivity": 6.31, "refractive_index": 2.51, "principal_refractive_indices": [2.327, 2.548, 2.648], "birefringence": 0.321, "reflectance_below_the_gap": 0.185, "electronic_polarisability_Å3_per_formula_unit": 32.6, "electronic_permittivity_tensor": [[7.01, 0, 0], [0, 5.41, 0], [0, 0, 6.49]], "born_charges_e": [{"site": "Sr1", "mean": 2.55, "tensor": [[2.37, 0, 0], [0, 2.89, 0], [0, 0, 2.4]]}, {"site": "Sr2", "mean": 2.33, "tensor": [[2.31, 0, 0], [0, 2.27, -0.03], [0, -0.14, 2.41]]}, {"site": "Sn", "mean": 3.53, "tensor": [[4.43, 0, 0], [0, 3.41, 0], [0, 0, 2.75]]}, {"site": "S1", "mean": -2.5, "tensor": [[-2.34, 0, 0], [0, -2.81, 0], [0, 0, -2.36]]}, {"site": "S2", "mean": -3.23, "tensor": [[-4.79, 0, 0], [0, -1.55, 0], [0, 0, -3.34]]}, {"site": "S3", "mean": -2.51, "tensor": [[-2.15, 0, 0], [0, -3.24, 0.07], [0, -0.12, -2.13]]}]}, "ground_state": {"method": "r²SCAN+rVV10", "program": "dft", "energy_above_hull_meV_per_atom": 28, "magnetic_order": "none"}, "notes_on_the_results": {"notes": ["Those differ slightly, which adds to the error of any difference between the runs, and can by itself fail a check.", "The field's first k-mesh was too coarse, so HSE06's response is from a finer one.", "Where the gap without exact exchange is narrow or closed, as it is here, HSE06's electronic permittivity can be far off.", "The remaining notes are on the crystal's structure and ground state.", "At its size, the gap in r²SCAN+rVV10 is typically 20 to 40% too narrow, by our tests, and can be under half the real one."]}, "run_times": {"this_property": ["HSE06 single point (8 atoms, 36 k-points): 10 s on 16 vCPUs (Intel Xeon).", "HSE06 DFPT permittivity and Born charges with their ground state (8 atoms, 36 k-points): 5.5 min on 16 vCPUs (Intel Xeon).", "r²SCAN DFPT permittivity and Born charges with their ground state (8 atoms, 36 k-points): 83 s on 4 vCPUs (Intel Xeon).", "r²SCAN DFPT permittivity and Born charges with their ground state (8 atoms, 120 k-points, 200-point k-mesh for the density and further k-points of its own for the field's response): 62 s on 16 vCPUs (Intel Xeon).", "HSE06 DFPT permittivity and Born charges with their ground state (8 atoms, 128 k-points, further k-points of its own for the field's response): 2.5 min on 32 vCPUs (Intel Xeon).", "Together these used 3.2 vCPU-hours."]}}